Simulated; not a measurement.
{"formula": "NiCo2Se4", "space_group": "Fd-3m", "property": "band gap", "method": {"name": "HSE06, without phonons or spin–orbit coupling", "program": "dft", "known_error": "In our tests HSE06 closed several narrow gaps, of up to 0.3 eV, and an optical one of 0.75 eV. A zero can also be false where the real crystal has a lower symmetry."}, "notes": ["The calculation keeps the crystal's symmetry, so it could miss a gap that needs orbitals or charges to order, or atoms to pair."], "caution": "The crystal's structure or ground state is in some doubt; see the notes after the results.", "structure": {"origin_choice": 2, "cell": {"a": 9.825}, "sites": [["Ni", "8a", 0.125, 0.125, 0.125], ["Co", "16d", 0.5, 0.5, 0.5], ["Se", "32e", 0.2589, 0.2589, 0.2589]], "relaxed_in": "r²SCAN", "starting_structure": "a calculated one from the Alexandria database"}, "values": {"band_gap_eV": 0.0}, "ground_state": {"method": "r²SCAN", "program": "dft", "energy_above_hull_meV_per_atom": 0, "band_gap_eV": 0.0, "magnetic_order": "none"}, "notes_on_the_results": {"notes": ["The remaining notes are on the crystal's structure and ground state.", "Learned potentials relaxed some other structures of this formula and put them higher, and DFT didn't calculate them, so one may still be lower."]}, "run_times": {"this_property": ["HSE06 single point with band energies (14 atoms, 4×4×4 k-mesh, bands at 3 k-points): 30 s on 16 vCPUs (AMD EPYC).", "HSE06 single point (14 atoms, 4×4×4 k-mesh): 12 s on 16 vCPUs (AMD EPYC).", "Together these used 11 vCPU-minutes."]}}